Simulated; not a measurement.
{"formula": "Ba2PaSb3", "space_group": "C2/m", "property": "electric field gradients and quadrupole couplings", "method": {"name": "r²SCAN+rVV10", "program": "dft", "known_error": "In our tests on 74 crystals, 83 quadrupole couplings of various elements lay typically 10% from the measured ones, and within 25% four times in five, though small ones can be far off."}, "notes": ["The gradients are for atoms at rest. Vzz is the tensor's principal value of largest size. A coupling is the size of eQVzz/h, for the isotope's tabulated quadrupole moment Q (Stone, IAEA, INDC(NDS)-0833, 2021). A site's number counts its element's sites in the structure's order. The gradients are calculated with harder PAW data than usual, which can change the gradients at elements other than Pa by about a tenth.", "Spin–orbit coupling is left out, which can move the gradients at and beside Pa and Sb. In our tests it moved some heavy elements' by next to nothing, and Bi's in Bi₂Se₃ by over half.", "The remaining notes are on the crystal's structure and ground state.", "Few compounds of Pa have been made, so a missing competing phase is likelier than usual.", "Without spin–orbit coupling, a narrow gap in r²SCAN+rVV10 of a compound of Sb, Te, Hg or Tl can be too wide as well as too narrow."], "values": {"sites": {"Ba1": {"Vzz_1e21_V_per_m2": -8.47, "asymmetry": 0.21, "isotope": "137Ba", "quadrupole_coupling_size_MHz": 48.3, "highest_NQR_line_MHz": 24.3}, "Ba2": {"Vzz_1e21_V_per_m2": 5.13, "asymmetry": 0.03, "isotope": "137Ba", "quadrupole_coupling_size_MHz": 29.3, "highest_NQR_line_MHz": 14.6}, "Ba3": {"Vzz_1e21_V_per_m2": -4.93, "asymmetry": 0.78, "isotope": "137Ba", "quadrupole_coupling_size_MHz": 28.1, "highest_NQR_line_MHz": 15.4}, "Pa": {"Vzz_1e21_V_per_m2": 1.94, "asymmetry": 0.39, "Vzz_axis": "at 60° to its shortest bond (to Sb)"}, "Sb1": {"Vzz_1e21_V_per_m2": -2.58, "asymmetry": 0.66, "isotope": "121Sb", "quadrupole_coupling_size_MHz": 33.8, "highest_NQR_line_MHz": 9.47}, "Sb2": {"Vzz_1e21_V_per_m2": -2.58, "asymmetry": 0.23, "isotope": "121Sb", "quadrupole_coupling_size_MHz": 33.9, "highest_NQR_line_MHz": 10.0}}}, "structure": {"cell": {"a": 8.158, "b": 14.127, "c": 8.34, "beta": 109.15}, "sites": [["Ba", "2a", 0, 0, 0], ["Ba", "2d", 0, 0.5, 0.5], ["Ba", "4g", 0, 0.3419, 0], ["Pa", "4h", 0, 0.1682, 0.5], ["Sb", "4i", 0.2055, 0, 0.7107], ["Sb", "8j", 0.2447, 0.1825, 0.2844]], "relaxed_in": "r²SCAN+rVV10", "starting_structure": "a calculated one from the Alexandria database"}, "ground_state": {"method": "r²SCAN+rVV10", "program": "dft", "energy_above_hull_meV_per_atom": 0, "magnetic_order": "none"}, "run_times": {"this_property": ["r²SCAN+rVV10 single point with electric field gradients (12 atoms, 100 k-points, 800 eV cutoff): 39 s on 16 vCPUs (AMD EPYC)."]}}